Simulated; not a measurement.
{"material": "amorphous SiO₂/largely crystalline HfO₂ with an oxide layer of 75% Sc and 25% Ge", "family": "dipole layers between amorphous silica and largely crystalline hafnia", "design": {"dopant": "Ge", "codopant": "Sc", "share": 75}, "added_cations_1e14_per_cm2": {"Ge": 1.81, "Sc": 5.44}, "method": "Learned potentials made this structure. NEP89 quenched the two films, and PET-MAD relaxed them, and then, with every mass set to 25 u, melted the middle of the stack at 5000 K, held it at 3200 K for 4.5 ps, cooled it to 1400 K in 9 ps and then to 100 K, and relaxed it. r²SCAN at 500 eV (PAW, Γ point, dipole correction) then relaxed it for up to 12 steps, towards 0.12 eV/Å. Atoms tagged 0 stayed where the potentials put them, and those tagged 2 moved as one body. The undoped stacks' and crystalline oxides' values were calculated beforehand in the DFT code, with the same PAW files. A threshold shift is the vacuum step of a blank, which is the same stack with a layer of HfO₂, less this stack's.", "check_against_measurements": "This method missed its check: for six elements, differences between mean shifts were 0.32 V off, where 0.25 was allowed and predicting no change gives 0.44. That supports a large change's direction, and not its size. The other quantities are unchecked. No measured shift was compared for Ge. Measured with Sc alone, in other stacks: −0.05 V for a whole film of its oxide, with fixed charge taken out (Adachi et al., ECS Transactions 11(4), 157, 2007).", "limits": "There is no silicon channel, gate metal or fixed charge, and the layer was put at the interface by hand. The potentials have no explicit long-range electrostatics. PET-MAD's energies favour large dipoles more than r²SCAN's do, so it probably exaggerates differences between layers. The slab's free faces can set its gap. The melt's height is fixed by an assumed volume for each oxide, which the added thickness mostly repeats.", "note": "This is one small glass. Its step scatters from glass to glass by 0.6 to 1.2 V, depending on the layer, so only the mean of many is a prediction. A state's shares are as the DFT code divides it among the atoms, and another division would give other shares.", "zero_of_the_shifts": "The blank only adds HfO₂ to HfO₂, which should shift nothing, yet its vacuum step lies 0.26 ± 0.05 V from that of the stack with no layer, for an unknown cause. So the zero of these shifts is unsure by about that much, and those from the blank were mostly more negative than the measured ones. This layer's mean shift is negative from the blank and positive from the stack with no layer, so the calculation doesn't show which way it moves a threshold.", "threshold_shift_of_all_cells_V": {"mean": -0.05, "standard_error": 0.074, "cells": 128, "mean_from_the_stack_with_no_layer": 0.215}, "r2SCAN": {"vacuum_step_hafnia_less_silica_eV": -1.635, "slab_gap_eV": 3.844, "highest_filled_state_shares": {"Si": 0.0, "O": 0.95, "Hf": 0.03, "Sc": 0.02, "Ge": 0.0}, "lowest_empty_state_shares": {"Si": 0.0, "O": 0.43, "Hf": 0.55, "Sc": 0.02, "Ge": 0.0}, "threshold_shift_V": -0.198, "largest_force_left_eV_per_angstrom": 0.098, "dopants": {"Ge": {"effective_coordination_number": 4.43, "oxygen_bond_angstrom": 1.804, "share_of_its_oxygens_on_Si": 0.11, "share_of_its_oxygens_on_Hf": 0.67}, "Sc": {"effective_coordination_number": 4.85, "oxygen_bond_angstrom": 2.097, "share_of_its_oxygens_on_Si": 0.1, "share_of_its_oxygens_on_Hf": 0.76}}, "Si_O_Si_bridges": 45, "oxygens_on_one_Si": 6, "O_O_bonds": 0}, "structure_from_the_learned_potentials": {"cell_angstrom": [10.5, 10.5, 29.0], "elements": "Si O O O O Si O Si O O O O O O O O Si O O O O Si Si O Si Si Si Si O O O O O O O O O Si O O O Si Si O O O Si O Si Si Si Si O O Si O O O O O O O Si Si O O Si Si O Si O O Hf O O O Hf O O Hf O Hf Hf Hf O O O Hf Hf Hf O O O O O O O O O O O Hf O Hf Hf O O O Hf Hf O Hf O Hf O O O O O Hf Hf O O O O O Hf O O O O Hf Hf O Hf O O O O O O O Hf Hf O O O O O O O Sc Sc O Sc Ge O Sc O Ge O O O Sc Sc", "tags": "111110011001101000000000011101110111111111001001100110110110101100000001212111111121211212121212122122221121111111212222212221112212211122221222111111111111111111111", "positions_angstrom": [[2.706, 0.233, 11.365], [5.724, 4.515, 11.387], [10.008, 9.856, 12.464], [2.533, 9.609, 12.536], [4.052, 0.018, 10.481], [8.188, 0.898, 6.886], [1.486, 5.811, 5.237], [2.768, 2.923, 13.17], [1.606, 6.183, 12.7], [5.612, 6.841, 7.233], [10.018, 4.666, 8.496], [7.871, 3.242, 9.932], [9.478, 4.674, 13.488], [2.063, 1.444, 7.857], [8.983, 8.917, 10.312], [3.98, 1.221, 5.908], [5.26, 0.381, 6.479], [0.76, 6.857, 7.552], [5.217, 0.581, 8.079], [10.128, 4.132, 5.99], [8.543, 2.496, 7.212], [6.962, 6.324, 8.032], [1.515, 7.2, 6.146], [6.756, 0.891, 6.074], [4.861, 9.972, 9.188], [1.882, 6.596, 11.168], [9.217, 2.347, 10.337], [9.015, 0.641, 12.73], [9.312, 0.175, 5.911], [3.514, 4.154, 12.473], [7.493, 6.469, 13.6], [3.54, 6.386, 11.022], [3.102, 7.544, 6.36], [0.997, 8.001, 10.938], [3.457, 2.656, 14.604], [2.298, 0.266, 15.128], [6.302, 9.44, 9.801], [10.293, 3.345, 12.894], [1.541, 0.173, 10.21], [10.202, 1.666, 9.217], [6.487, 5.47, 9.285], [6.095, 6.074, 14.28], [1.259, 4.335, 5.95], [4.125, 8.691, 8.494], [1.399, 5.683, 9.898], [7.865, 5.227, 7.166], [2.407, 1.551, 6.226], [9.54, 7.267, 12.405], [8.702, 5.937, 12.7], [0.943, 5.465, 8.373], [9.067, 4.085, 7.245], [7.794, 9.148, 9.217], [5.902, 6.894, 15.67], [0.387, 9.993, 7.776], [10.036, 8.52, 11.496], [9.791, 1.906, 13.447], [1.448, 0.438, 5.53], [8.571, 1.174, 11.259], [2.708, 1.67, 12.134], [7.754, 7.709, 8.465], [8.202, 5.38, 11.29], [8.077, 10.421, 8.231], [7.073, 4.577, 10.479], [4.431, 5.366, 11.949], [0.643, 8.482, 5.593], [5.111, 9.277, 6.154], [0.287, 9.986, 6.153], [4.492, 8.036, 7.038], [2.027, 2.975, 5.493], [0.948, 0.635, 8.777], [1.867, 4.512, 7.453], [10.17, 3.291, 11.284], [8.475, 9.672, 22.225], [8.447, 4.514, 18.124], [4.595, 9.665, 23.711], [8.773, 2.736, 20.08], [10.305, 1.009, 19.745], [6.028, 4.529, 14.686], [5.637, 6.137, 19.844], [2.098, 6.309, 17.736], [5.716, 4.576, 17.603], [5.046, 8.015, 19.586], [0.641, 0.911, 23.322], [7.249, 0.824, 15.58], [7.36, 0.923, 21.942], [0.761, 2.843, 20.023], [3.78, 10.311, 17.744], [5.892, 0.918, 23.335], [7.753, 9.672, 18.354], [3.232, 6.156, 22.231], [0.845, 9.69, 20.006], [1.786, 9.658, 23.749], [9.089, 7.991, 18.041], [4.595, 6.16, 23.712], [3.089, 4.798, 18.828], [1.787, 6.156, 23.75], [8.883, 6.229, 20.164], [7.04, 6.172, 23.763], [1.79, 2.657, 23.748], [3.784, 7.479, 18.077], [4.645, 4.416, 21.747], [0.643, 7.909, 23.326], [4.641, 0.913, 21.75], [0.642, 4.408, 23.325], [4.64, 3.944, 15.955], [0.668, 6.351, 16.238], [4.598, 2.668, 23.704], [3.546, 2.509, 20.022], [9.914, 4.519, 19.607], [10.236, 7.908, 19.666], [3.678, 2.519, 17.279], [4.985, 0.873, 19.427], [3.203, 8.092, 14.95], [2.103, 2.953, 18.534], [9.888, 0.923, 21.738], [5.657, 2.109, 15.635], [9.892, 7.917, 21.742], [4.645, 7.908, 21.753], [9.845, 9.672, 23.696], [5.892, 4.418, 23.337], [8.478, 6.172, 22.231], [0.835, 6.166, 19.378], [7.363, 7.92, 21.945], [7.041, 2.669, 23.757], [7.038, 9.669, 23.754], [8.539, 6.168, 16.105], [4.934, 4.292, 19.527], [3.486, 9.602, 20.048], [2.114, 0.908, 21.934], [9.846, 6.166, 23.704], [8.81, 9.569, 20.121], [8.476, 2.672, 22.226], [3.231, 9.659, 22.232], [0.54, 4.04, 17.71], [3.981, 0.966, 15.942], [6.34, 8.087, 17.962], [9.89, 4.42, 21.741], [2.118, 7.907, 21.941], [7.362, 4.425, 21.946], [2.114, 4.408, 21.936], [1.488, 0.948, 18.384], [9.848, 2.668, 23.698], [5.894, 7.916, 23.34], [3.23, 2.66, 22.227], [6.463, 0.783, 17.843], [1.272, 3.49, 13.503], [0.656, 8.363, 14.589], [8.236, 9.665, 16.302], [9.001, 0.875, 18.298], [8.323, 2.553, 16.242], [6.058, 2.611, 19.593], [4.754, 8.352, 16.347], [9.669, 7.895, 16.084], [1.373, 8.369, 17.992], [7.704, 2.488, 18.293], [2.204, 9.796, 18.72], [3.13, 5.384, 16.016], [9.422, 4.341, 16.355], [6.108, 9.759, 19.862], [2.083, 9.319, 14.232], [5.393, 10.066, 15.537], [7.784, 0.376, 13.72], [4.91, 6.324, 13.187], [7.114, 6.186, 17.494], [1.931, 6.471, 14.614]]}, "structure_after_r2SCAN": {"cell_angstrom": [10.5, 10.5, 29.0], "elements": "Si O O O O Si O Si O O O O O O O O Si O O O O Si Si O Si Si Si Si O O O O O O O O O Si O O O Si Si O O O Si O Si Si Si Si O O Si O O O O O O O Si Si O O Si Si O Si O O Hf O O O Hf O O Hf O Hf Hf Hf O O O Hf Hf Hf O O O O O O O O O O O Hf O Hf Hf O O O Hf Hf O Hf O Hf O O O O O Hf Hf O O O O O Hf O O O O Hf Hf O Hf O O O O O O O Hf Hf O O O O O O O Sc Sc O Sc Ge O Sc O Ge O O O Sc Sc", "tags": "111110011001101000000000011101110111111111001001100110110110101100000001212111111121211212121212122122221121111111212222212221112212211122221222111111111111111111111", "positions_angstrom": [[2.692, 0.152, 11.334], [5.764, 4.416, 11.332], [10.161, 9.822, 12.374], [2.612, 9.474, 12.456], [4.047, 0.028, 10.459], [8.188, 0.898, 6.886], [1.486, 5.811, 5.237], [2.793, 2.833, 13.11], [1.645, 6.096, 12.593], [5.612, 6.841, 7.233], [10.018, 4.666, 8.496], [7.904, 3.207, 9.88], [9.539, 4.628, 13.384], [2.063, 1.444, 7.857], [9.01, 8.912, 10.283], [3.98, 1.221, 5.908], [5.26, 0.381, 6.479], [0.76, 6.857, 7.552], [5.217, 0.581, 8.079], [10.128, 4.132, 5.99], [8.543, 2.496, 7.212], [6.962, 6.324, 8.032], [1.515, 7.2, 6.146], [6.756, 0.891, 6.074], [4.861, 9.972, 9.188], [1.946, 6.554, 11.095], [9.262, 2.341, 10.276], [9.132, 0.578, 12.62], [9.312, 0.175, 5.911], [3.542, 4.047, 12.382], [7.538, 6.397, 13.498], [3.6, 6.313, 10.945], [3.102, 7.544, 6.36], [1.055, 7.949, 10.851], [3.523, 2.475, 14.497], [2.382, 0.066, 15.017], [6.305, 9.437, 9.801], [10.364, 3.306, 12.813], [1.517, 0.119, 10.193], [10.23, 1.688, 9.142], [6.488, 5.455, 9.271], [6.166, 5.878, 14.149], [1.259, 4.335, 5.95], [4.125, 8.691, 8.494], [1.438, 5.618, 9.875], [7.865, 5.227, 7.166], [2.407, 1.551, 6.226], [9.585, 7.233, 12.323], [8.762, 5.893, 12.603], [0.943, 5.465, 8.373], [9.067, 4.085, 7.245], [7.798, 9.148, 9.213], [5.959, 6.578, 15.594], [0.387, 9.993, 7.776], [10.104, 8.48, 11.416], [9.876, 1.856, 13.345], [1.448, 0.438, 5.53], [8.662, 1.134, 11.171], [2.633, 1.582, 12.1], [7.754, 7.709, 8.465], [8.249, 5.342, 11.199], [8.077, 10.421, 8.231], [7.101, 4.532, 10.425], [4.462, 5.265, 11.867], [0.643, 8.482, 5.593], [5.111, 9.277, 6.154], [0.287, 9.986, 6.153], [4.492, 8.036, 7.038], [2.027, 2.975, 5.493], [0.948, 0.635, 8.777], [1.867, 4.512, 7.453], [10.242, 3.269, 11.208], [8.677, 9.341, 22.003], [8.632, 4.211, 17.934], [4.796, 9.334, 23.49], [8.974, 2.404, 19.86], [10.489, 0.686, 19.521], [6.131, 4.301, 14.428], [5.841, 5.814, 19.602], [2.263, 5.994, 17.548], [5.917, 4.24, 17.408], [5.239, 7.705, 19.39], [0.842, 0.579, 23.1], [7.355, 0.559, 15.42], [7.562, 0.592, 21.72], [0.957, 2.518, 19.818], [3.956, 9.96, 17.507], [6.094, 0.587, 23.114], [7.925, 9.368, 18.138], [3.434, 5.825, 22.009], [1.031, 9.367, 19.8], [1.987, 9.327, 23.528], [9.249, 7.691, 17.835], [4.796, 5.828, 23.491], [3.261, 4.482, 18.646], [1.989, 5.824, 23.528], [9.063, 5.908, 19.943], [7.242, 5.84, 23.542], [1.992, 2.326, 23.527], [3.947, 7.155, 17.933], [4.846, 4.084, 21.526], [0.844, 7.577, 23.105], [4.842, 0.582, 21.528], [0.844, 4.077, 23.104], [4.82, 3.688, 15.764], [0.773, 6.051, 16.073], [4.799, 2.336, 23.483], [3.729, 2.186, 19.821], [10.105, 4.203, 19.393], [10.415, 7.595, 19.447], [3.916, 2.211, 17.143], [5.161, 0.575, 19.206], [3.281, 7.889, 14.854], [2.278, 2.637, 18.331], [10.089, 0.591, 21.516], [5.778, 1.862, 15.376], [10.094, 7.586, 21.521], [4.847, 7.576, 21.531], [10.047, 9.34, 23.474], [6.093, 4.087, 23.116], [8.68, 5.84, 22.009], [1.008, 5.842, 19.186], [7.564, 7.588, 21.723], [7.242, 2.338, 23.536], [7.239, 9.338, 23.533], [8.635, 5.867, 15.924], [5.111, 3.968, 19.318], [3.673, 9.293, 19.83], [2.316, 0.577, 21.712], [10.048, 5.835, 23.482], [8.995, 9.246, 19.902], [8.678, 2.341, 22.005], [3.432, 9.328, 22.011], [0.719, 3.716, 17.504], [4.121, 0.713, 15.746], [6.507, 7.802, 17.773], [10.091, 4.089, 21.52], [2.32, 7.576, 21.719], [7.564, 4.094, 21.725], [2.316, 4.076, 21.714], [1.689, 0.626, 18.18], [10.05, 2.337, 23.476], [6.095, 7.584, 23.118], [3.432, 2.328, 22.006], [6.632, 0.498, 17.605], [1.324, 3.464, 13.482], [0.738, 8.155, 14.479], [8.352, 9.348, 16.085], [9.185, 0.556, 18.072], [8.453, 2.281, 16.063], [6.244, 2.295, 19.396], [4.867, 8.124, 16.208], [9.753, 7.605, 15.877], [1.552, 8.047, 17.78], [7.882, 2.196, 18.091], [2.388, 9.467, 18.511], [3.269, 5.116, 15.848], [9.579, 4.071, 16.163], [6.288, 9.477, 19.644], [2.156, 9.114, 14.137], [5.514, 9.807, 15.33], [7.9, 0.222, 13.557], [4.943, 6.198, 13.118], [7.257, 5.88, 17.345], [2.047, 6.238, 14.495]]}, "run_times": ["melt and quench of 2 cells with the learned potential PET-MAD, 64 runs (165 atoms): 1,991 to 5,880 s each on 4 vCPUs (AMD EPYC, Intel Xeon).", "r²SCAN relaxation, 128 runs (165 atoms): 129 to 1,307 s each on 16 vCPUs (AMD EPYC, Intel Xeon).", "HSE06 single point, 4 runs (165 atoms): 437 to 1,139 s each on 16 vCPUs (AMD EPYC, Intel Xeon)."]}